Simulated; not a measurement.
{"formula": "Rb2WBr2Cl4", "space_group": "I4/mmm", "property": "relaxed structure and formation energy", "method": {"name": "r²SCAN+U+rVV10 (U = 3 eV on W)", "program": "dft", "known_error": "On oxides and halides with a U in our tests, it missed measured formation enthalpies by 0.03 eV per atom and volumes by 2% on average. Its competing phases and elements may have used any of our builds. Put on one zero, their energies agreed within 0.13 meV per atom in nine of ten, but about one magnetic run in fifty ended in another state."}, "notes": ["A learned potential took the relaxation's first steps, and DFT finished it. No distortion of lower symmetry was looked for, except any that an order of spins or orbitals brings, so the crystal may be unstable against one.", "The values with spin–orbit coupling rest on a further run, with no atom moved and the spins started along c. All the others leave it out.", "The hull is built from a list of measured and predicted phases of these elements, in the same method. Most of those were relaxed by a learned potential and then loosely by DFT, which in a few left the potential's cell as it was.", "The energies of the metals with a U, and of O₂, F₂ and Cl₂, each have a shift that is fitted to measured formation enthalpies.", "The formation energy is relative to bcc Rb, W's fitted energy, solid Br₂ and Cl₂'s fitted energy.", "Our list of phases has no other structure of this formula, so none was compared.", "Its gap is called direct or indirect in the zone of the magnetic cell, which is twice as large as the crystal's primitive cell and folds its bands.", "The formation energy isn't corrected for spin–orbit coupling.", "The magnetic orders were compared without spin–orbit coupling, which is strong on W, and can change which is lowest.", "r²SCAN+U+rVV10 can choose the wrong magnetic order, or give one to a crystal that really has none."], "caution": "Some of these results are doubtful; see the notes after them.", "values": {"formation_energy_eV_per_atom": -1.559, "energy_above_hull_meV_per_atom": 0, "band_gap_eV": 1.61, "gap_is_direct": true, "least_direct_gap_eV": 1.61, "density_g_per_cm3": 4.18, "volume_Å3_per_atom": 28.98, "magnetic_order": "antiferromagnetic", "kind_of_order_is_decided_in_this_method": true, "net_moment_μB_per_formula_unit": 0.0, "band_gap_with_spin_orbit_eV": 1.5, "dimensions_of_bonding": 3, "is_polar": false, "nearest_neighbours_Å": {"W–Cl": 2.38, "W–Br": 2.59, "Rb–Br": 3.52}, "neighbours": {"Rb": "4 Br at 3.52 Å and 8 Cl at 3.62 Å [RbBr₄Cl₈ cuboctahedron]", "W": "4 Cl at 2.38 Å and 2 Br at 2.59 Å [WCl₄Br₂ octahedron]", "Br": "1 W at 2.59 Å and 4 Rb at 3.52 Å", "Cl": "1 W at 2.38 Å and 4 Rb at 3.62 Å"}, "lowest_mixture_of_other_formulas": [{"formula": "Rb2WCl6", "space_group": "Fm-3m", "share_of_atoms": 0.667, "formation_energy_eV_per_atom": -1.689, "structure_is_from": "the Materials Project"}, {"formula": "Rb2WBr6", "space_group": "Fm-3m", "share_of_atoms": 0.333, "formation_energy_eV_per_atom": -1.292, "structure_is_from": "the Materials Project"}], "energy_above_that_mixture_meV_per_atom": -2}, "structure": {"cell": {"a": 7.047, "c": 10.506}, "sites": [["Rb", "4d", 0, 0.5, 0.25], ["W", "2a", 0, 0, 0], ["Br", "4e", 0, 0, 0.2462], ["Cl", "8h", 0.2389, 0.2389, 0]], "relaxed_in": "r²SCAN+U+rVV10 (U = 3 eV on W)", "before_relaxation": {"source": "a calculated one from the Alexandria database", "space_group": "I4/mmm", "cell": {"a": 7.353, "c": 10.601}, "sites": [["Rb", "4d", 0, 0.5, 0.25], ["W", "2a", 0, 0, 0], ["Br", "4e", 0, 0, 0.2427], ["Cl", "8h", 0.2299, 0.2299, 0]]}}, "notes_on_the_results": {"notes": ["Occupations of the d shells' natural orbitals, out of 1 for each spin, with U = 3 eV on W: W, majority 0.99 × 2, 0.42, 0.40, 0.24 and minority 0.37 × 2, 0.18, 0.14 × 2.", "The electrons with a U may settle in several states, and this is the lowest that a search found in this cell.", "The gap in r²SCAN+U+rVV10 may be too narrow, but a U on Mo or W can also open a gap in a crystal that is really a metal."]}, "run_times": {"relaxation_and_ground_state": ["The learned potential PET-MAD, first guess at the structure, which DFT may not use (9 atoms): 11 s on 4 vCPUs (Intel Xeon).", "r²SCAN+U+rVV10 single point, 11 runs (spin-polarised): from 8 s (9 atoms, 3×3×3 k-mesh, light settings) to 34 s (9 atoms, 75 k-points) on 4 vCPUs (Intel Xeon), summing to 2.9 min.", "r²SCAN+U+rVV10 single point (18 atoms, 72 k-points, spin-polarised): 22 s on 16 vCPUs (Intel Xeon).", "r²SCAN+U+rVV10 search for the lowest filling of the orbitals, 2 runs (spin-polarised, light settings): 22 s (18 atoms, 4 k-points) and 3.2 min (9 atoms, 2×2×2 k-mesh) on 4 vCPUs (Intel Xeon).", "r²SCAN+U+rVV10 relaxation (9 atoms, 75 k-points, spin-polarised, 6 steps): 18 s on 16 vCPUs (Intel Xeon).", "r²SCAN+U+rVV10 single point (9 atoms, 3×3×3 k-mesh, light settings): 10 s on 4 vCPUs (Intel Xeon).", "r²SCAN+U+rVV10 single point with band energies, 3 runs (18 atoms, spin-polarised): from 13 s (18 k-points, bands at 10 k-points) to 34 s (72 k-points, bands at 34 k-points) on 16 vCPUs (Intel Xeon), summing to 65 s.", "r²SCAN+U+rVV10+SOC single point with band energies, 2 runs (18 atoms, 18 k-points): 33 s (bands at 10 k-points) and 42 s (with a search for the band edges over many further k-points) on 16 vCPUs (Intel Xeon).", "Together these used 75 vCPU-minutes."]}}